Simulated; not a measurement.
{"formula": "PtZn", "space_group": "P4/mmm", "property": "optical response and colour of a metal", "method": {"name": "r²SCAN", "program": "dft", "known_error": "In our tests on 21 metals, its reflectance near 633 nm missed the measured one by 4 percentage points in the median, but by 19 to 28 in copper, TiN and AuAl₂, and in an earlier test by 38 in VN."}, "notes": ["The spectrum is that of independent particles, without local fields or spin–orbit coupling. The free electrons' damping isn't calculated, but taken as 0.1 eV. The transitions between bands are smeared by 0.1 eV, and their lifetimes, which would smooth peaks and dips, are left out.", "A reflectance is a flat surface's at normal incidence, and the colour is that of its mirror reflection in daylight. They and ε are means over polarisations. The film is free-standing and has that mean ε, and the sunlight is AM1.5G. The sphere is far smaller than the wavelength, and a value for a range is a mean over photon energy.", "The lowest plasmon is taken as the first energy at which ε₁ rises through zero with an ε₂ under 2, or under 5 if that zero is sharp. The strongest peak of energy loss can lie far higher. Over 8 eV ε₁ often grazes zero, so the plasmon can be many eV wide, and another zero could have counted. Its energy hasn't been tested against measurement."], "caution": "The crystal's structure or ground state is in some doubt; see the notes after the results.", "values": {"unscreened_plasma_energy_of_free_electrons_eV": 7.61, "least_unscreened_plasma_energy_over_polarisations_eV": 6.84, "polarisation_of_plasmon_and_onset": "along c", "lowest_plasmon_eV": 16.25, "interband_onset_eV": null, "reflectance_percent": {"450 nm": 52, "550 nm": 57, "633 nm": 60, "650 nm": 60}, "permittivity_at_633_nm": {"ε1": -5.7, "ε2": 15}, "interband_ε2": {"0.5 eV": 7.4, "0.75 eV": 8.9, "1 eV": 11, "1.25 eV": 13, "1.5 eV": 14, "2 eV": 14, "3 eV": 10, "5 eV": 6.3}, "plasmonic_quality_−ε1/ε2_at_633_nm": 0.39, "colour_CIELAB": {"L*": 80, "a*": 0, "b*": 5, "C*": 5}, "sunlight_absorbed_by_an_opaque_piece_percent": 34, "daylight_through_a_10_nm_film_percent": 31, "width_of_hyperbolic_range_eV": 0.0, "absorption_of_a_small_sphere_in_water_um2_per_um3": {"400 to 700 nm": 20, "700 to 1350 nm": 6.0}, "mean_interband_ε2_from_800_to_2500_nm": 11}, "structure": {"cell": {"a": 2.855, "c": 3.471}, "sites": [["Pt", "1a", 0, 0, 0], ["Zn", "1d", 0.5, 0.5, 0.5]], "relaxed_in": "r²SCAN", "starting_structure": "a measured one from the Crystallography Open Database"}, "ground_state": {"method": "r²SCAN", "program": "dft", "energy_above_hull_meV_per_atom": 0, "magnetic_order": "none"}, "notes_on_the_results": {"notes": ["The free electrons' plasma energy is 7.61 eV (6.8 across c and 9.0 along c). The plasmon is given for light polarised along c, where the crystal conducts best. That polarisation's ε₁ first rises through zero at 4.69 eV, but with an ε₂ of 4.8 that is too damped to count as a plasmon. With such a loss a zero counts only if its width is under a fifth of its energy, and this one's is 2.56 eV. The lowest zero that is sharp, or has little loss, is the plasmon at 16.25 eV.", "Up to 8 eV, the mean ε₂ of the transitions between bands has a local peak of 14 at 1.8 eV. For light polarised along c, the ε₂ of the transitions between bands is already over 1 at 0.3 eV, the lowest energy that is looked at, so no onset is given. A clear window, in which it stays under 1 just above the plasmon, is looked for only where the plasmon lies under 5 eV.", "At 633 nm, by axis, ε is −0.86 + 16i across c and −15 + 11i along c. Depending on the polarisation, it reflects 52% across c and 76% along c, a contrast of 25 points by the unrounded values.", "The absorption of a small sphere of it in water has no strong, clear peak between 0.5 and 5 eV, but rises to 56 μm² per μm³ by 5 eV. The sphere's plasmon needs ε₁ near −3.5 and a small ε₂.", "From 6.78 eV to 7.61 eV, ε₁ is negative for one polarisation and positive for another, and that is the widest of several such stretches. But to count as hyperbolic it has to be larger in size than ε₂ in both, and no such range is 0.05 eV wide. Within that stretch it comes nearest at 7.06 eV, where ε is −0.21 + 5.5i across c and 0.19 + 4.9i along c.", "The remaining notes are on the crystal's structure and ground state.", "Learned potentials relaxed some other structures of this formula and put them higher, and DFT didn't calculate them, so one may still be lower."]}, "run_times": {"this_property": ["r²SCAN single point with independent-particle optics (2 atoms, 2,016 k-points, 15 empty bands): 2.6 min on 4 vCPUs (Intel Xeon)."]}}